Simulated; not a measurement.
{"material": "amorphous Zn₀.₈Al₀.₂O₁.₁ on GaSb", "family": "amorphous insulators on silicon, germanium and other cubic channels", "design": {"channel": "GaSb", "host": "Zn", "guest": "Al", "share": 0.2, "nitrogen": 0}, "what": "one periodic stack of amorphous Zn₀.₈Al₀.₂O₁.₁ and GaSb(001), with two interfaces", "formula": "Al20Ga48Zn80O122Sb40", "method": "A stack is periodic, with two abrupt interfaces on GaSb(001), and has no native oxide, interlayer, hydrogen or fixed charge. Both of the channel's faces end in Ga. The insulator has just enough extra anions to take the electrons of the faces' cut bonds. The insulator was melted and quenched between the faces by the learned potential PET-MAD, with every mass set to 25 u, under restraints that keep the channel whole, its back bonds free of anions, the anions apart and the film unpolarised. Then r²SCAN relaxed it for up to about eight steps at one k-point, with the channel's inner planes held, and lined up the two sides by the potentials at their atoms. The insulator's edges are medians over 6 cells of the glass alone, which PET-MAD quenched and r²SCAN relaxed. They are from PBE0 with 1/ε∞ of exact exchange, in one snapshot of PET-MAD's zero-point and 300 K vibrations. The channel's edges are HSE06's at r²SCAN's lattice, with the valence edge raised as spin–orbit coupling raises r²SCAN's. The code is our DFT code, but for the channel's lattice and spin–orbit shift and the glass's ε∞, which are VASP's.", "check_against_measurements": {"summary": "This method failed its check, against internal photoemission from one group on 12 channels and photoemission from seven groups on silicon. Between channels, a change in the insulator's conduction edge over the channel's valence edge was 0.68 eV off (root mean square), where 0.5 was allowed and predicting no change gives 0.70. A change of insulator was 0.69 eV off for electrons, against 0.64, and 0.87 for holes, against 0.92. Without silica, both were about twice as far off as predicting no change. Against internal photoemission, the conduction edges of insulators other than silica lay 0.5 eV too low on silicon, on average, and 0.5 eV too high on germanium. Barriers for holes were 0.7 eV too high on average, and Al₂O₃'s and HfO₂'s on silicon 0.9 to 2.3 eV too high. Nine of the alloy channels weren't compared, SiGe among them. The channel's gap, which the barrier for electrons subtracts, is unchecked, as are the density, the permittivity and the bonds.", "properties": {}}, "caveats": ["The potential feels no long-range field, and it sets where the ions near the interface end up, and so the interface's dipole. Melting eight pairs again in r²SCAN moved their mean barriers by up to 0.7 eV, and the standard errors leave that out.", "A stack has a gap if r²SCAN gives it over 0.3 eV at its one k-point. The others are averaged in, and the mean is unsound if they are the majority.", "By our own rule, a cell is partly crystallised if its cations' strongest Bragg peak is over half a perfect crystal's. Glassy ones have 0.15 to 0.4 of it, and some lie between.", "The hybrid's gaps of these glasses can miss those of real films by about 2 eV either way. Silica's is 9.9 eV against a measured 8.9 (Afanas'ev and Stesmans, 2000)."], "this_stack": {"electron_barrier_ev": -0.111, "hole_barrier_ev": 3.517, "r2scan_gap_at_one_k_point_ev": 0.333}, "mean_of_all_stacks": {"electron_barrier_ev": 0.014, "hole_barrier_ev": 3.392, "percent_with_a_gap": 80.0}, "partly_crystallised": false, "strongest_bragg_peak_of_the_cations": 0.113, "mean_atom_of_the_channel_faces": {"bonds_to_insulator_anions": 2.062, "bonds_to_insulator_cations": 0.312, "bonds_along_the_face": 0.0, "share_with_under_four_bonds": 0.0}, "largest_force_left_ev_angstrom": 0.347, "quench_ps": 15.6, "structure_from_learned_potential": {"lattice_angstrom": [[12.272, 0.0, 0.0], [0.0, 12.272, 0.0], [0.0, 0.0, 35.952]], "sites_fractional": [["Ga", 0.9958, 0.9689, 0.4289], ["Ga", 0.2174, 0.2491, 0.4197], ["Ga", 0.0192, 0.5348, 0.431], ["Ga", 0.2988, 0.7489, 0.4289], ["Ga", 0.4488, 0.9888, 0.4242], ["Ga", 0.7569, 0.2312, 0.4298], ["Ga", 0.5256, 0.4953, 0.4345], ["Ga", 0.7722, 0.7889, 0.429], ["Sb", 0.1168, 0.3969, 0.3821], ["Sb", 0.356, 0.1284, 0.3797], ["Sb", 0.1376, 0.8593, 0.3866], ["Sb", 0.3945, 0.6101, 0.3848], ["Sb", 0.6298, 0.3621, 0.3883], ["Sb", 0.8834, 0.1128, 0.3862], ["Sb", 0.6187, 0.8862, 0.3878], ["Sb", 0.8652, 0.6278, 0.3877], ["Ga", 0.9992, 0.2517, 0.3426], ["Ga", 0.2413, 0.9913, 0.3407], ["Ga", 0.9982, 0.7481, 0.3441], ["Ga", 0.2549, 0.5056, 0.3407], ["Ga", 0.4979, 0.2488, 0.3425], ["Ga", 0.7485, 0.0002, 0.3424], ["Ga", 0.5048, 0.7514, 0.3428], ["Ga", 0.7484, 0.4975, 0.3438], ["Sb", 0.125, 0.125, 0.2987], ["Sb", 0.375, 0.375, 0.2987], ["Sb", 0.125, 0.625, 0.2987], ["Sb", 0.375, 0.875, 0.2987], ["Sb", 0.625, 0.125, 0.2987], ["Sb", 0.875, 0.375, 0.2987], ["Sb", 0.625, 0.625, 0.2987], ["Sb", 0.875, 0.875, 0.2987], ["Ga", 0.0, 0.0, 0.256], ["Ga", 0.25, 0.25, 0.256], ["Ga", 0.0, 0.5, 0.256], ["Ga", 0.25, 0.75, 0.256], ["Ga", 0.5, 0.0, 0.256], ["Ga", 0.75, 0.25, 0.256], ["Ga", 0.5, 0.5, 0.256], ["Ga", 0.75, 0.75, 0.256], ["Sb", 0.125, 0.375, 0.2133], ["Sb", 0.375, 0.125, 0.2133], ["Sb", 0.125, 0.875, 0.2133], ["Sb", 0.375, 0.625, 0.2133], ["Sb", 0.625, 0.375, 0.2133], ["Sb", 0.875, 0.125, 0.2133], ["Sb", 0.625, 0.875, 0.2133], ["Sb", 0.875, 0.625, 0.2133], ["Ga", 0.0, 0.25, 0.1707], ["Ga", 0.25, 0.0, 0.1707], ["Ga", 0.0, 0.75, 0.1707], ["Ga", 0.25, 0.5, 0.1707], ["Ga", 0.5, 0.25, 0.1707], ["Ga", 0.75, 0.0, 0.1707], ["Ga", 0.5, 0.75, 0.1707], ["Ga", 0.75, 0.5, 0.1707], ["Sb", 0.125, 0.125, 0.128], ["Sb", 0.375, 0.375, 0.128], ["Sb", 0.125, 0.625, 0.128], ["Sb", 0.375, 0.875, 0.128], ["Sb", 0.625, 0.125, 0.128], ["Sb", 0.875, 0.375, 0.128], ["Sb", 0.625, 0.625, 0.128], ["Sb", 0.875, 0.875, 0.128], ["Ga", 0.0029, 0.9966, 0.0818], ["Ga", 0.2532, 0.2506, 0.0859], ["Ga", 0.9974, 0.5025, 0.0839], ["Ga", 0.2462, 0.7564, 0.0839], ["Ga", 0.4934, 0.004, 0.0876], ["Ga", 0.7605, 0.2483, 0.0832], ["Ga", 0.506, 0.4927, 0.0859], ["Ga", 0.756, 0.7478, 0.0837], ["Sb", 0.1346, 0.3779, 0.0437], ["Sb", 0.3774, 0.1261, 0.0429], ["Sb", 0.1353, 0.8805, 0.0347], ["Sb", 0.3826, 0.6266, 0.0475], ["Sb", 0.6304, 0.3729, 0.0402], ["Sb", 0.8858, 0.1284, 0.0379], ["Sb", 0.6159, 0.8817, 0.0471], ["Sb", 0.8706, 0.6161, 0.0385], ["Ga", 0.0493, 0.228, 0.9986], ["Ga", 0.248, 0.0385, 0.9913], ["Ga", 0.0324, 0.7111, 0.0009], ["Ga", 0.2562, 0.5195, 0.0036], ["Ga", 0.5329, 0.2143, 0.0007], ["Ga", 0.7267, 0.0157, 0.0046], ["Ga", 0.5031, 0.7445, 0.0036], ["Ga", 0.6667, 0.5222, 0.9884], ["O", 0.2438, 0.2684, 0.9114], ["O", 0.1136, 0.323, 0.8553], ["Zn", 0.8968, 0.6868, 0.5567], ["Zn", 0.171, 0.3906, 0.9395], ["Zn", 0.6115, 0.1515, 0.6131], ["Al", 0.3364, 0.3938, 0.7936], ["O", 0.5629, 0.9232, 0.7307], ["Al", 0.0518, 0.9059, 0.5185], ["O", 0.4553, 0.4355, 0.5687], ["O", 0.9478, 0.1783, 0.6853], ["O", 0.2622, 0.5453, 0.68], ["Zn", 0.4184, 0.2234, 0.5715], ["O", 0.5292, 0.8283, 0.5871], ["O", 0.1848, 0.0232, 0.8877], ["O", 0.7096, 0.5264, 0.8201], ["O", 0.1016, 0.3515, 0.5679], ["O", 0.4987, 0.0879, 0.5844], ["Zn", 0.8104, 0.4751, 0.8574], ["Al", 0.4886, 0.1546, 0.6744], ["O", 0.2578, 0.6701, 0.8189], ["O", 0.8146, 0.2667, 0.9543], ["Zn", 0.9088, 0.5715, 0.9279], ["Zn", 0.9915, 0.7533, 0.4736], ["Zn", 0.5334, 0.7784, 0.7469], ["Zn", 0.3838, 0.9236, 0.7872], ["Zn", 0.5427, 0.7656, 0.6396], ["Zn", 0.3648, 0.7486, 0.9115], ["O", 0.1897, 0.7679, 0.6757], ["O", 0.4541, 0.3914, 0.8954], ["O", 0.9469, 0.4201, 0.6469], ["O", 0.6936, 0.4362, 0.6146], ["Zn", 0.6824, 0.1831, 0.8166], ["O", 0.9756, 0.195, 0.595], ["O", 0.1347, 0.1252, 0.9738], ["O", 0.8916, 0.7908, 0.7121], ["Zn", 0.7188, 0.6799, 0.7958], ["O", 0.4526, 0.7482, 0.9561], ["Zn", 0.6192, 0.3643, 0.6562], ["Zn", 0.9677, 0.6961, 0.8394], ["O", 0.8522, 0.4336, 0.7385], ["Zn", 0.9944, 0.2713, 0.6444], ["Zn", 0.1868, 0.8986, 0.6464], ["O", 0.0057, 0.226, 0.781], ["Al", 0.6224, 0.7308, 0.5699], ["O", 0.4627, 0.796, 0.7982], ["O", 0.7814, 0.9135, 0.9711], ["Zn", 0.0916, 0.9356, 0.862], ["O", 0.3724, 0.9192, 0.5374], ["Zn", 0.3644, 0.8099, 0.5765], ["O", 0.3265, 0.2936, 0.8292], ["Zn", 0.1627, 0.9879, 0.7421], ["Al", 0.208, 0.6095, 0.8613], ["Zn", 0.9802, 0.7551, 0.6676], ["O", 0.4074, 0.2731, 0.5224], ["O", 0.6713, 0.3345, 0.5304], ["Zn", 0.2488, 0.0172, 0.5557], ["O", 0.7558, 0.2063, 0.6142], ["Zn", 0.9962, 0.2972, 0.4667], ["O", 0.4353, 0.4967, 0.8075], ["O", 0.0164, 0.5941, 0.5353], ["Zn", 0.3277, 0.9773, 0.9014], ["O", 0.6686, 0.7847, 0.8349], ["O", 0.456, 0.4702, 0.4811], ["Al", 0.9996, 0.5454, 0.6313], ["Zn", 0.7984, 0.8645, 0.6161], ["O", 0.4608, 0.2782, 0.961], ["Zn", 0.3635, 0.1628, 0.4867], ["O", 0.4057, 0.6732, 0.7381], ["O", 0.992, 0.4544, 0.4737], ["O", 0.8064, 0.5833, 0.5119], ["Zn", 0.3493, 0.5429, 0.562], ["Zn", 0.9491, 0.7221, 0.7536], ["Zn", 0.7491, 0.7322, 0.6982], ["Zn", 0.5411, 0.0625, 0.7557], ["O", 0.2003, 0.4328, 0.785], ["Zn", 0.4166, 0.5793, 0.6929], ["O", 0.7698, 0.5273, 0.9503], ["Zn", 0.6932, 0.9231, 0.807], ["O", 0.2434, 0.5159, 0.5236], ["Zn", 0.8593, 0.9402, 0.7339], ["O", 0.5251, 0.4684, 0.6888], ["O", 0.5088, 0.2606, 0.641], ["O", 0.4947, 0.1818, 0.7227], ["O", 0.9086, 0.8492, 0.4397], ["Al", 0.9288, 0.2883, 0.9271], ["O", 0.0084, 0.6058, 0.6777], ["O", 0.658, 0.9647, 0.5262], ["O", 0.0762, 0.5796, 0.8428], ["Zn", 0.9542, 0.0181, 0.67], ["O", 0.5862, 0.6648, 0.528], ["Zn", 0.431, 0.5177, 0.8638], ["O", 0.3597, 0.0953, 0.6676], ["O", 0.297, 0.2875, 0.4597], ["Zn", 0.6399, 0.5431, 0.7184], ["Zn", 0.1466, 0.6282, 0.7046], ["O", 0.0386, 0.3177, 0.9568], ["Al", 0.4416, 0.4132, 0.9445], ["O", 0.4144, 0.7253, 0.6657], ["Zn", 0.9559, 0.948, 0.8024], ["O", 0.1899, 0.135, 0.7263], ["O", 0.9973, 0.6994, 0.9488], ["Zn", 0.1854, 0.6512, 0.4987], ["O", 0.3494, 0.8872, 0.441], ["Zn", 0.466, 0.6349, 0.4912], ["Zn", 0.5906, 0.4301, 0.8055], ["Zn", 0.746, 0.7651, 0.975], ["Zn", 0.7619, 0.3577, 0.5751], ["Zn", 0.4185, 0.1586, 0.8293], ["Zn", 0.8837, 0.486, 0.6906], ["Zn", 0.1804, 0.2509, 0.5941], ["Zn", 0.5101, 0.7878, 0.8504], ["O", 0.6537, 0.2846, 0.9037], ["O", 0.7342, 0.775, 0.4783], ["O", 0.823, 0.8877, 0.7821], ["O", 0.2154, 0.69, 0.9027], ["O", 0.9342, 0.8218, 0.5216], ["O", 0.3384, 0.0406, 0.9502], ["O", 0.1628, 0.2832, 0.6483], ["Al", 0.1116, 0.1183, 0.4861], ["O", 0.0615, 0.8239, 0.824], ["Zn", 0.2708, 0.6654, 0.6382], ["O", 0.1354, 0.5397, 0.6157], ["O", 0.9127, 0.3986, 0.8202], ["Zn", 0.7579, 0.5816, 0.627], ["O", 0.8906, 0.4054, 0.8987], ["Zn", 0.1362, 0.5671, 0.7914], ["Zn", 0.1052, 0.3217, 0.8023], ["O", 0.2905, 0.9145, 0.6087], ["Zn", 0.3733, 0.1821, 0.9287], ["O", 0.9457, 0.9877, 0.8537], ["Zn", 0.6104, 0.0502, 0.4877], ["Al", 0.9225, 0.5006, 0.5143], ["O", 0.082, 0.5113, 0.9182], ["O", 0.7153, 0.2964, 0.6933], ["O", 0.2847, 0.1464, 0.5864], ["Al", 0.9859, 0.2756, 0.5517], ["O", 0.1018, 0.6741, 0.7543], ["O", 0.6621, 0.684, 0.7445], ["O", 0.759, 0.7773, 0.5693], ["O", 0.4014, 0.8668, 0.878], ["O", 0.8391, 0.3021, 0.4663], ["O", 0.6901, 0.7668, 0.9212], ["Zn", 0.5273, 0.3782, 0.5206], ["Zn", 0.78, 0.8705, 0.5218], ["O", 0.4546, 0.161, 0.8816], ["Al", 0.7623, 0.2521, 0.5051], ["Zn", 0.0197, 0.1622, 0.7331], ["O", 0.8957, 0.3903, 0.5449], ["Zn", 0.3926, 0.6473, 0.7911], ["Zn", 0.1777, 0.7834, 0.7896], ["Zn", 0.3334, 0.1802, 0.7444], ["Zn", 0.7448, 0.7161, 0.875], ["O", 0.239, 0.0672, 0.4997], ["O", 0.6269, 0.4139, 0.7527], ["Al", 0.1242, 0.6364, 0.9364], ["Zn", 0.1266, 0.1452, 0.9159], ["O", 0.9, 0.6241, 0.6085], ["Al", 0.8792, 0.0966, 0.8748], ["O", 0.3698, 0.3312, 0.7525], ["Zn", 0.6533, 0.9495, 0.6871], ["O", 0.8686, 0.6268, 0.8762], ["O", 0.882, 0.6556, 0.7945], ["O", 0.0941, 0.9779, 0.5572], ["Zn", 0.7312, 0.9184, 0.9195], ["O", 0.6042, 0.0767, 0.6624], ["Zn", 0.5009, 0.3481, 0.7257], ["Zn", 0.2923, 0.8965, 0.4918], ["O", 0.7726, 0.2477, 0.7741], ["Zn", 0.0255, 0.4439, 0.8687], ["O", 0.4832, 0.6538, 0.8819], ["O", 0.0462, 0.2184, 0.5119], ["Al", 0.7443, 0.338, 0.7384], ["O", 0.8397, 0.1879, 0.5398], ["O", 0.322, 0.668, 0.5887], ["O", 0.8299, 0.1832, 0.8399], ["O", 0.8511, 0.9969, 0.592], ["O", 0.6887, 0.8196, 0.6565], ["Zn", 0.0118, 0.9829, 0.6008], ["O", 0.3852, 0.0771, 0.7852], ["O", 0.6883, 0.1714, 0.4719], ["O", 0.1514, 0.8152, 0.5019], ["O", 0.3082, 0.4559, 0.9598], ["O", 0.805, 0.0135, 0.6914], ["Zn", 0.8554, 0.5032, 0.785], ["Zn", 0.5616, 0.5007, 0.5956], ["Zn", 0.5617, 0.6554, 0.9302], ["O", 0.4705, 0.0608, 0.4682], ["Al", 0.535, 0.2815, 0.8784], ["O", 0.6115, 0.0499, 0.8037], ["O", 0.0302, 0.9994, 0.4798], ["Zn", 0.7081, 0.1642, 0.9344], ["Al", 0.8447, 0.1346, 0.5847], ["Zn", 0.3231, 0.784, 0.7088], ["O", 0.0907, 0.65, 0.453], ["O", 0.6147, 0.6408, 0.6087], ["O", 0.9708, 0.1699, 0.9035], ["Al", 0.2506, 0.3395, 0.8678], ["O", 0.3301, 0.6972, 0.4773], ["O", 0.7622, 0.0523, 0.9], ["O", 0.1045, 0.0292, 0.6511], ["O", 0.2725, 0.4845, 0.8687], ["Zn", 0.3112, 0.3975, 0.4957], ["O", 0.6064, 0.6044, 0.4565], ["Zn", 0.7358, 0.3892, 0.9294], ["Zn", 0.198, 0.4309, 0.652], ["O", 0.7552, 0.5797, 0.6816], ["O", 0.9531, 0.8731, 0.6378], ["Zn", 0.2076, 0.1423, 0.6708], ["Zn", 0.7751, 0.1646, 0.6736], ["Al", 0.8856, 0.263, 0.8041], ["Zn", 0.5238, 0.959, 0.5532], ["O", 0.1635, 0.6272, 0.9839], ["O", 0.632, 0.1138, 0.9799], ["O", 0.5456, 0.5071, 0.9551], ["O", 0.0953, 0.1844, 0.4421], ["Zn", 0.3765, 0.0412, 0.618], ["O", 0.2609, 0.8731, 0.7538], ["O", 0.6396, 0.6706, 0.9947], ["O", 0.5676, 0.289, 0.83], ["Al", 0.6917, 0.6459, 0.4932], ["Zn", 0.1209, 0.5034, 0.5615], ["O", 0.0094, 0.9968, 0.752]]}, "structure_after_r2scan": {"lattice_angstrom": [[12.272, 0.0, 0.0], [0.0, 12.272, 0.0], [0.0, 0.0, 35.952]], "sites_fractional": [["Ga", 0.993, 0.9654, 0.4266], ["Ga", 0.2054, 0.2531, 0.4187], ["Ga", 0.0033, 0.5405, 0.4328], ["Ga", 0.3035, 0.7508, 0.4255], ["Ga", 0.4436, 0.9958, 0.4228], ["Ga", 0.7545, 0.2255, 0.4282], ["Ga", 0.5212, 0.4915, 0.432], ["Ga", 0.7624, 0.7872, 0.4227], ["Sb", 0.1097, 0.406, 0.3828], ["Sb", 0.3458, 0.1319, 0.3791], ["Sb", 0.1356, 0.853, 0.3869], ["Sb", 0.3974, 0.6097, 0.3826], ["Sb", 0.6274, 0.3571, 0.3877], ["Sb", 0.8858, 0.1137, 0.3852], ["Sb", 0.6115, 0.8932, 0.3865], ["Sb", 0.8587, 0.6266, 0.3849], ["Ga", 0.9998, 0.2547, 0.3425], ["Ga", 0.2379, 0.9875, 0.3404], ["Ga", 0.9967, 0.7448, 0.3431], ["Ga", 0.2541, 0.505, 0.3405], ["Ga", 0.4947, 0.2464, 0.342], ["Ga", 0.7497, 0.002, 0.3418], ["Ga", 0.5054, 0.753, 0.3416], ["Ga", 0.7439, 0.4927, 0.3426], ["Sb", 0.125, 0.125, 0.2987], ["Sb", 0.375, 0.375, 0.2987], ["Sb", 0.125, 0.625, 0.2987], ["Sb", 0.375, 0.875, 0.2987], ["Sb", 0.625, 0.125, 0.2987], ["Sb", 0.875, 0.375, 0.2987], ["Sb", 0.625, 0.625, 0.2987], ["Sb", 0.875, 0.875, 0.2987], ["Ga", 0.0, 0.0, 0.256], ["Ga", 0.25, 0.25, 0.256], ["Ga", 0.0, 0.5, 0.256], ["Ga", 0.25, 0.75, 0.256], ["Ga", 0.5, 0.0, 0.256], ["Ga", 0.75, 0.25, 0.256], ["Ga", 0.5, 0.5, 0.256], ["Ga", 0.75, 0.75, 0.256], ["Sb", 0.125, 0.375, 0.2133], ["Sb", 0.375, 0.125, 0.2133], ["Sb", 0.125, 0.875, 0.2133], ["Sb", 0.375, 0.625, 0.2133], ["Sb", 0.625, 0.375, 0.2133], ["Sb", 0.875, 0.125, 0.2133], ["Sb", 0.625, 0.875, 0.2133], ["Sb", 0.875, 0.625, 0.2133], ["Ga", 0.0, 0.25, 0.1707], ["Ga", 0.25, 0.0, 0.1707], ["Ga", 0.0, 0.75, 0.1707], ["Ga", 0.25, 0.5, 0.1707], ["Ga", 0.5, 0.25, 0.1707], ["Ga", 0.75, 0.0, 0.1707], ["Ga", 0.5, 0.75, 0.1707], ["Ga", 0.75, 0.5, 0.1707], ["Sb", 0.125, 0.125, 0.128], ["Sb", 0.375, 0.375, 0.128], ["Sb", 0.125, 0.625, 0.128], ["Sb", 0.375, 0.875, 0.128], ["Sb", 0.625, 0.125, 0.128], ["Sb", 0.875, 0.375, 0.128], ["Sb", 0.625, 0.625, 0.128], ["Sb", 0.875, 0.875, 0.128], ["Ga", 0.0011, 0.9977, 0.082], ["Ga", 0.2519, 0.2525, 0.086], ["Ga", 0.9956, 0.5027, 0.0839], ["Ga", 0.2446, 0.7576, 0.0841], ["Ga", 0.4908, 0.006, 0.0878], ["Ga", 0.7587, 0.2503, 0.0834], ["Ga", 0.5051, 0.4933, 0.0859], ["Ga", 0.7535, 0.7493, 0.0837], ["Sb", 0.1321, 0.379, 0.0433], ["Sb", 0.3733, 0.1264, 0.0427], ["Sb", 0.1308, 0.8794, 0.034], ["Sb", 0.3795, 0.6268, 0.0474], ["Sb", 0.6281, 0.3737, 0.0397], ["Sb", 0.8823, 0.1289, 0.0383], ["Sb", 0.6118, 0.8817, 0.047], ["Sb", 0.8646, 0.6157, 0.0374], ["Ga", 0.0427, 0.2301, 0.9993], ["Ga", 0.2402, 0.038, 0.9923], ["Ga", 0.0269, 0.7114, 0.0003], ["Ga", 0.2513, 0.5214, 0.0037], ["Ga", 0.5279, 0.2153, 0.0012], ["Ga", 0.7228, 0.0174, 0.0055], ["Ga", 0.4944, 0.7489, 0.0032], ["Ga", 0.6643, 0.5258, 0.9888], ["O", 0.2357, 0.268, 0.9116], ["O", 0.1073, 0.3225, 0.8545], ["Zn", 0.8871, 0.6821, 0.5578], ["Zn", 0.1645, 0.3905, 0.9405], ["Zn", 0.6052, 0.1299, 0.6181], ["Al", 0.332, 0.39, 0.7936], ["O", 0.5698, 0.9164, 0.7349], ["Al", 0.0534, 0.897, 0.5152], ["O", 0.4482, 0.4471, 0.5645], ["O", 0.9514, 0.1738, 0.6856], ["O", 0.2573, 0.5419, 0.68], ["Zn", 0.4181, 0.1923, 0.5613], ["O", 0.525, 0.8199, 0.5857], ["O", 0.1756, 0.0188, 0.8894], ["O", 0.7018, 0.5237, 0.8204], ["O", 0.1153, 0.3459, 0.5678], ["O", 0.5014, 0.0793, 0.5827], ["Zn", 0.8032, 0.4763, 0.8583], ["Al", 0.4739, 0.1385, 0.6765], ["O", 0.2484, 0.667, 0.8179], ["O", 0.8063, 0.2716, 0.955], ["Zn", 0.9024, 0.5724, 0.9278], ["Zn", 0.9255, 0.7483, 0.4737], ["Zn", 0.5274, 0.7725, 0.7485], ["Zn", 0.3724, 0.9175, 0.7893], ["Zn", 0.5372, 0.7601, 0.6377], ["Zn", 0.3571, 0.7481, 0.9107], ["O", 0.194, 0.7634, 0.6754], ["O", 0.4458, 0.3904, 0.8958], ["O", 0.9406, 0.4159, 0.647], ["O", 0.6908, 0.4225, 0.6114], ["Zn", 0.6777, 0.1825, 0.8192], ["O", 0.958, 0.1952, 0.5932], ["O", 0.1288, 0.1272, 0.9746], ["O", 0.8807, 0.7864, 0.7098], ["Zn", 0.711, 0.6755, 0.7964], ["O", 0.4419, 0.7509, 0.9556], ["Zn", 0.622, 0.3546, 0.6558], ["Zn", 0.9602, 0.6954, 0.838], ["O", 0.8475, 0.4319, 0.7395], ["Zn", 0.989, 0.2669, 0.6428], ["Zn", 0.1899, 0.8972, 0.6474], ["O", 0.9994, 0.2247, 0.7819], ["Al", 0.6181, 0.7236, 0.5678], ["O", 0.4541, 0.7909, 0.7987], ["O", 0.7784, 0.9157, 0.9716], ["Zn", 0.0829, 0.9345, 0.8625], ["O", 0.37, 0.9185, 0.5367], ["Zn", 0.357, 0.8077, 0.5744], ["O", 0.3176, 0.2899, 0.8291], ["Zn", 0.1535, 0.9804, 0.737], ["Al", 0.1986, 0.6073, 0.8606], ["Zn", 0.9483, 0.7437, 0.6618], ["O", 0.4006, 0.2744, 0.5198], ["O", 0.6634, 0.3615, 0.5213], ["Zn", 0.242, 0.0095, 0.5554], ["O", 0.753, 0.1638, 0.6241], ["Zn", 0.9872, 0.2951, 0.4679], ["O", 0.4296, 0.4934, 0.8078], ["O", 0.0056, 0.5889, 0.54], ["Zn", 0.3213, 0.9747, 0.9025], ["O", 0.6614, 0.7819, 0.8346], ["O", 0.4435, 0.4724, 0.4774], ["Al", 0.9943, 0.5412, 0.632], ["Zn", 0.7788, 0.8644, 0.6164], ["O", 0.4547, 0.2777, 0.9612], ["Zn", 0.3544, 0.1677, 0.4827], ["O", 0.4014, 0.6663, 0.7384], ["O", 0.9845, 0.452, 0.4745], ["O", 0.7985, 0.5736, 0.5163], ["Zn", 0.3405, 0.5507, 0.5577], ["Zn", 0.9427, 0.7179, 0.7509], ["Zn", 0.7369, 0.7247, 0.6988], ["Zn", 0.5371, 0.0555, 0.7588], ["O", 0.1969, 0.429, 0.7828], ["Zn", 0.4131, 0.5704, 0.6932], ["O", 0.7606, 0.5324, 0.9483], ["Zn", 0.6874, 0.9198, 0.807], ["O", 0.2307, 0.5226, 0.5207], ["Zn", 0.8497, 0.935, 0.7335], ["O", 0.5209, 0.4584, 0.6882], ["O", 0.5161, 0.2443, 0.6465], ["O", 0.4912, 0.1683, 0.724], ["O", 0.8907, 0.861, 0.4346], ["Al", 0.9212, 0.2905, 0.928], ["O", 0.0012, 0.6031, 0.678], ["O", 0.6483, 0.9435, 0.5203], ["O", 0.0677, 0.5774, 0.8414], ["Zn", 0.9502, 0.0098, 0.6706], ["O", 0.5838, 0.6667, 0.5246], ["Zn", 0.4237, 0.5174, 0.8647], ["O", 0.341, 0.0968, 0.6676], ["O", 0.2891, 0.2928, 0.4578], ["Zn", 0.632, 0.5348, 0.7186], ["Zn", 0.1397, 0.6302, 0.7032], ["O", 0.0312, 0.3203, 0.9575], ["Al", 0.4355, 0.4127, 0.9452], ["O", 0.4155, 0.7155, 0.666], ["Zn", 0.9494, 0.9465, 0.8023], ["O", 0.1839, 0.1341, 0.7301], ["O", 0.991, 0.6984, 0.9481], ["Zn", 0.1743, 0.6614, 0.4944], ["O", 0.3527, 0.8871, 0.4396], ["Zn", 0.4636, 0.6364, 0.487], ["Zn", 0.5833, 0.4263, 0.806], ["Zn", 0.7402, 0.7685, 0.9757], ["Zn", 0.753, 0.3606, 0.5668], ["Zn", 0.4124, 0.1561, 0.8307], ["Zn", 0.8774, 0.4804, 0.6911], ["Zn", 0.1964, 0.2495, 0.5958], ["Zn", 0.5039, 0.7861, 0.8511], ["O", 0.647, 0.2856, 0.9038], ["O", 0.7613, 0.7447, 0.4722], ["O", 0.8172, 0.8859, 0.7819], ["O", 0.208, 0.689, 0.9016], ["O", 0.9305, 0.824, 0.5236], ["O", 0.3296, 0.0396, 0.9506], ["O", 0.1563, 0.2806, 0.648], ["Al", 0.1024, 0.115, 0.4865], ["O", 0.0541, 0.8245, 0.8235], ["Zn", 0.2726, 0.6624, 0.6384], ["O", 0.1284, 0.5339, 0.6159], ["O", 0.9046, 0.3986, 0.8212], ["Zn", 0.75, 0.5716, 0.6268], ["O", 0.8843, 0.4072, 0.8992], ["Zn", 0.1303, 0.5623, 0.7906], ["Zn", 0.1053, 0.3164, 0.8018], ["O", 0.2873, 0.9118, 0.6083], ["Zn", 0.3646, 0.1819, 0.9302], ["O", 0.938, 0.9879, 0.8537], ["Zn", 0.6054, 0.0424, 0.485], ["Al", 0.919, 0.4973, 0.5159], ["O", 0.0773, 0.5112, 0.9172], ["O", 0.7164, 0.2934, 0.6949], ["O", 0.2869, 0.1363, 0.5852], ["Al", 0.9965, 0.2781, 0.5541], ["O", 0.0945, 0.6705, 0.7536], ["O", 0.6543, 0.6755, 0.7447], ["O", 0.7539, 0.7729, 0.5705], ["O", 0.3886, 0.8662, 0.8755], ["O", 0.8311, 0.2941, 0.4666], ["O", 0.6814, 0.7722, 0.9212], ["Zn", 0.5136, 0.3851, 0.5175], ["Zn", 0.7887, 0.8962, 0.5337], ["O", 0.447, 0.16, 0.8827], ["Al", 0.7396, 0.2535, 0.5025], ["Zn", 0.0154, 0.1566, 0.735], ["O", 0.9003, 0.3832, 0.5456], ["Zn", 0.385, 0.6424, 0.7916], ["Zn", 0.1688, 0.7807, 0.789], ["Zn", 0.328, 0.1738, 0.7475], ["Zn", 0.7376, 0.7183, 0.8763], ["O", 0.2328, 0.0698, 0.4994], ["O", 0.6205, 0.4075, 0.7532], ["Al", 0.1181, 0.6357, 0.9361], ["Zn", 0.119, 0.1425, 0.9178], ["O", 0.8941, 0.6299, 0.6131], ["Al", 0.8733, 0.0968, 0.8759], ["O", 0.3704, 0.3237, 0.7536], ["Zn", 0.6443, 0.9449, 0.6879], ["O", 0.8612, 0.6291, 0.8753], ["O", 0.8742, 0.6557, 0.7927], ["O", 0.0865, 0.9737, 0.5552], ["Zn", 0.7255, 0.9217, 0.9207], ["O", 0.5502, 0.0296, 0.658], ["Zn", 0.4988, 0.3362, 0.7248], ["Zn", 0.2944, 0.904, 0.4895], ["O", 0.7677, 0.245, 0.7756], ["Zn", 0.0183, 0.442, 0.8684], ["O", 0.4776, 0.6531, 0.8826], ["O", 0.0267, 0.2061, 0.5138], ["Al", 0.7404, 0.3355, 0.7402], ["O", 0.7775, 0.1955, 0.5454], ["O", 0.311, 0.6685, 0.588], ["O", 0.8248, 0.1848, 0.8414], ["O", 0.8349, 0.9868, 0.5806], ["O", 0.6807, 0.8138, 0.6568], ["Zn", 0.9904, 0.9484, 0.5927], ["O", 0.3805, 0.0702, 0.7875], ["O", 0.6744, 0.1687, 0.469], ["O", 0.165, 0.8178, 0.5046], ["O", 0.3022, 0.4566, 0.9597], ["O", 0.7955, 0.0113, 0.6915], ["Zn", 0.8504, 0.5026, 0.7859], ["Zn", 0.559, 0.4916, 0.5935], ["Zn", 0.5541, 0.6552, 0.9323], ["O", 0.4618, 0.0616, 0.4682], ["Al", 0.5271, 0.2804, 0.8794], ["O", 0.6086, 0.0487, 0.8061], ["O", 0.0287, 0.9922, 0.4777], ["Zn", 0.7018, 0.1665, 0.9355], ["Al", 0.8286, 0.1306, 0.5845], ["Zn", 0.3205, 0.7756, 0.7094], ["O", 0.05, 0.6617, 0.4585], ["O", 0.6125, 0.6325, 0.6066], ["O", 0.9634, 0.1705, 0.9049], ["Al", 0.2434, 0.338, 0.8682], ["O", 0.3243, 0.6895, 0.4726], ["O", 0.7554, 0.0547, 0.9005], ["O", 0.104, 0.014, 0.6627], ["O", 0.2656, 0.4832, 0.867], ["Zn", 0.2986, 0.4072, 0.4919], ["O", 0.6025, 0.5986, 0.4551], ["Zn", 0.7252, 0.3916, 0.9301], ["Zn", 0.1902, 0.4289, 0.6527], ["O", 0.7472, 0.5721, 0.6813], ["O", 0.9346, 0.8758, 0.6355], ["Zn", 0.1942, 0.1434, 0.6743], ["Zn", 0.7889, 0.1671, 0.6773], ["Al", 0.8807, 0.2628, 0.8056], ["Zn", 0.5217, 0.9497, 0.5513], ["O", 0.1571, 0.6276, 0.9835], ["O", 0.6267, 0.1139, 0.9804], ["O", 0.5411, 0.5044, 0.9556], ["O", 0.0876, 0.1885, 0.4439], ["Zn", 0.3792, 0.0345, 0.6192], ["O", 0.2537, 0.8697, 0.7532], ["O", 0.6292, 0.6739, 0.9917], ["O", 0.5591, 0.2856, 0.8309], ["Al", 0.6912, 0.6349, 0.4917], ["Zn", 0.1203, 0.5029, 0.5615], ["O", 0.001, 0.9914, 0.7507]]}, "definitions": "The barrier for holes is the channel's valence edge less the insulator's, and that for electrons is the insulator's conduction edge less the channel's. By our own rule, the glass's valence edge passes over one filled level for every 20 anions, which in oxides usually puts it 0.2 to 0.7 eV under the highest, and with nitrogen can put it further. Its conduction edge passes over up to as many empty levels that are spread over fewer than ten atoms.", "run_times": ["r²SCAN and HSE06 on the channel's crystal in our DFT code (8 atoms): 64 s on 16 vCPUs (AMD EPYC).", "melt, quench and vibrations of the glass with PET-MAD, 6 runs (147 atoms): 2,968 to 3,508 s each on 4 vCPUs (AMD EPYC, Intel Xeon).", "r²SCAN relaxation of the glass in our DFT code, 6 runs (147 atoms): 330 to 1,006 s each on 16 vCPUs (Intel Xeon).", "levels of the glass in our DFT code, once with HSE06 and twice with dielectric-dependent PBE0, 6 runs (147 atoms): 983 to 1,627 s each on 16 vCPUs (Intel Xeon).", "melt and quench of the insulator on the channel with PET-MAD, 10 runs (310 atoms): 1,059 to 1,862 s each on 16 vCPUs (AMD EPYC, Intel Xeon).", "r²SCAN relaxation of the stack in our DFT code, 10 runs (310 atoms): 411 to 1,276 s each on 16 vCPUs (AMD EPYC, Intel Xeon)."]}